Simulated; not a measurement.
{"formula": "Zr6FeAg2", "space_group": "P-62m", "property": "a calculation that gave no result", "of": {"calculation": "a Mössbauer calculation", "settings": {"element": "Fe"}}, "method": {"name": "a Mössbauer calculation, for the crystal as relaxed in r²SCAN", "program": "dft"}, "notes": ["The remaining notes are on the crystal's structure and ground state.", "r²SCAN puts the magnetic metals Cr, Fe and Co too low in energy beside many of their compounds, so one that has been made can seem unstable, most of all where that element is among its competing phases.", "r²SCAN can give a metal moments that are too large, or that the real one lacks, and can choose the wrong order."], "caution": "The crystal's structure or ground state is in some doubt; see the notes after the results.", "structure": {"cell": {"a": 8.084, "c": 3.244}, "sites": [["Zr", "3f", 0.39, 0, 0], ["Zr", "3g", 0.7579, 0, 0.5], ["Fe", "1a", 0, 0, 0], ["Ag", "2d", "1/3", "2/3", 0.5]], "relaxed_in": "r²SCAN", "starting_structure": "a calculated one from the Alexandria database"}, "ground_state": {"method": "r²SCAN", "program": "dft", "energy_above_hull_meV_per_atom": 101, "magnetic_order": "antiferromagnetic", "kind_of_order_is_decided_in_this_method": false}, "notes_on_the_results": {"notes": ["The electrons settled in another state when they were calculated again.", "The remaining notes are on the crystal's structure and ground state.", "The magnetic order is undecided, since the lowest states are too close to rank with confidence.", "In its magnetic order, a distortion shifts atoms by up to 0.01 Å, which is averaged out in the structure that is given."]}, "run_times": {"this_calculation": ["r²SCAN single point with electric field gradients, 3 runs (18 atoms, 480 k-points, spin-polarised): 5.1 to 6.3 min each on 16 vCPUs (AMD EPYC), summing to 16 min."]}}